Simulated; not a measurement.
{"series": "Guests making the same hops into vacancies of amorphous WN, in which only the guest changes", "guest": "Nb", "host": "amorphous WN", "what": "One Nb atom on a site of W, hopping into a vacancy of that site's element beside it. A real glass needn't diffuse by vacancies, which can close up, above all when it's warm.", "method": "Plane-wave PAW DFT in our DFT code, in neutral cells at the host's own lattice, with a Gaussian smearing of 0.1 eV and no vibrational terms. r²SCAN relaxed the atoms to about 0.025 eV/Å, and ran climbing-image elastic bands to 0.06, at the one k-point (¼, ¼, ¼) and without the program's default test that a top has only one unstable direction. Its energies are single points with a search for lower electronic states, on a shifted 2×2×2 mesh, with a smooth cutoff centred on 510 eV, and are extrapolated to no smearing. PBEsol and RPBE have the same structures, scaled to the host's volume in that functional, with no relaxation or search of their own, so a very low barrier can come out negative. They start from r²SCAN's state, or for a foreign guest from V to Ni afresh, with a moment on it.", "search": "The learned potential PET-MAD-S 1.6 tried 24 random vacancies, each with up to three of its nearest like atoms. 24 stayed open at both ends of a hop with a barrier, and each took its easiest such hop. r²SCAN ran 12 of them for the host's own atom, and these are among those that it confirmed. So they aren't a fair sample of all its sites, and probably favour that atom over a guest. A guest starts from that atom's band. The potential also relaxed three bowed paths for it, and r²SCAN ran the lowest that went another way, if that was about as low. Other neighbours' hops, and the vacancy's way back round the guest, weren't tried.", "definitions": "The substitution energy is that of exchanging a host atom for the guest, with both elements as reservoirs. It and the binding count from any lower state to which the host relaxed once its atom was put back (host_settled_by_eV). A vacancy's formation energy is against its own element too. The binding is positive where the guest makes the vacancy cheaper to form. The barrier is the path's top over its start. The activation over the host's own atom is the guest's barrier, less that atom's on the same hop and less the binding. An element's reference is its crystal, relaxed in each functional: body-centred cubic Nb; body-centred cubic W. A rate is (kT/h) exp(−barrier/kT), with that prefactor assumed, for a guest that is already at the start. It ignores the hop back, and so is no rate of diffusion. Neighbours lie within 0.45 Å of the sum of the two covalent radii. Charges and volumes are Bader's, and are null where the program warned of unstable basins at or beside the guest, and for Be, whose charges proved erratic. Moments are Hirshfeld's, and in a host that is otherwise no magnet a small one on the cell alone may be an artefact. atoms_near lists those within 3.6 Å of the guest, by their x, y and z from it in Å. band is at the one k-point, and gives each image's distance of the guest from its start in Å, and its energy in eV. Of the other bands, an unfinished one was usually stopped as too high, so its top is no saddle, and one to no well ends under 0.05 eV below its top. band's_warnings are the program's own codes. estimated_change_at_a_relaxed_volume_eV comes from the pressures and the bulk modulus, and isn't included in any value.", "lab_check": "This sort of host hasn't been checked. In metallic glasses, changes between guests in the main method's mean activation over the host's own atom missed those in measured activation energies of diffusion by 105% of their size.", "known_errors": "Sites differ, and one guest's barriers in one host scatter by a median 60% of their mean. A missed path leaves a barrier too high. Twice as many bowed paths from another seed moved 48 barriers by a mean of 0.000 eV (0.0% of their mean size). Going from the one k-point to the mesh moved 1309 barriers of voids and vacancies by a mean of 0.05 eV (5% of their mean size), and a 3×3×3 mesh then moved 16 voids' barriers by a mean of 0.02 eV (1% of their mean size). VASP's r²SCAN, on the same structures, differed from 23 barriers by a mean of 0.005 eV (0.5% of their mean size). The test of a top's order left 13 voids' barriers unchanged, 12 of them in metallic glasses. Three more, in trial cells of nitrides, gave no comparison, as the repeat found a lower start. No larger cell was tried.", "the_host": {"cells": "3 periodic cells with no surface, chosen from four or five for a low energy and no strong Bragg peak, though so small a cell can be partly ordered or demixed. Learned potentials quenched them from the melt (NEP89, under 1 GPa, at about 200 and 500 K/ps; PET-MAD-S 1.6 at about 300 K/ps), with springs to keep hot anions from pairing. The learned PET-MAD-S 1.6 annealed each briefly and kept whichever of 360 or more local disturbances, swaps of unlike atoms among them, lowered it, and r²SCAN relaxed it to about zero stress. Such a glass can still settle further, and a deposited film can be more porous, less pure or crystalline.", "atoms_in_a_cell": {"N": 56, "W": 56}, "in_r²SCAN_without_spin": {"density_g_cm3": 14.01, "one_cell's_rough_bulk_modulus_GPa": 280, "states_at_the_Fermi_level_per_eV_and_atom": 0.3, "mean_Bader_charges_e": {"N": -1.47, "W": 1.47}}}, "over_the_hops": {"on_W_sites": {"substitution_energy_eV": {"count": 4, "mean": {"r²SCAN": -1.64, "PBEsol": -1.5, "RPBE": -1.52}, "r²SCAN's_range": [-1.78, -1.47], "r²SCAN's_standard_error": 0.07, "methods'_agreement_beyond_0.05_eV": {"on_each_member's_sign": {"agree": 4, "disagree": 0}, "on_each_pair's_order": {"agree": 5, "disagree": 0, "too_close_to_tell": 1}}}, "binding_to_the_vacancy_eV": {"count": 4, "mean": {"r²SCAN": -0.11, "PBEsol": -0.15, "RPBE": -0.12}, "r²SCAN's_range": [-0.46, 0.16], "r²SCAN's_standard_error": 0.13, "methods'_agreement_beyond_0.05_eV": {"on_each_member's_sign": {"agree": 3, "disagree": 0, "too_close_to_tell": 1}, "on_each_pair's_order": {"agree": 5, "disagree": 0, "too_close_to_tell": 1}}}, "barrier_eV": {"count": 4, "mean": {"r²SCAN": 0.86, "PBEsol": 0.93, "RPBE": 0.89}, "r²SCAN's_range": [0.53, 1.14], "r²SCAN's_standard_error": 0.15, "methods'_agreement_beyond_0.05_eV": {"on_each_member's_sign": {"agree": 4, "disagree": 0}, "on_each_pair's_order": {"agree": 6, "disagree": 0}}}, "activation_over_the_host's_own_atom_eV": {"count": 4, "mean": {"r²SCAN": -0.24, "PBEsol": -0.12, "RPBE": -0.16}, "r²SCAN's_range": [-0.49, -0.11], "r²SCAN's_standard_error": 0.09, "methods'_agreement_beyond_0.05_eV": {"on_each_member's_sign": {"agree": 2, "disagree": 1, "too_close_to_tell": 1}, "on_each_pair's_order": {"agree": 4, "disagree": 1, "too_close_to_tell": 1}}}}}, "hops": [{"hop": 1, "cell": 1, "between_sites_of": "W", "barrier_eV": {"r²SCAN": 0.53, "PBEsol": 0.53, "RPBE": 0.51}, "end_over_start_eV": {"r²SCAN": -1.31, "PBEsol": -1.23, "RPBE": -1.17}, "substitution_energy_eV": {"r²SCAN": -1.78, "PBEsol": -1.59, "RPBE": -1.63}, "binding_to_the_vacancy_eV": {"r²SCAN": 0.16, "PBEsol": 0.17, "RPBE": 0.15}, "activation_over_the_host's_own_atom_eV": {"r²SCAN": -0.49, "PBEsol": -0.5, "RPBE": -0.42}, "barrier_of_the_host's_own_atom_eV": {"r²SCAN": 0.86, "PBEsol": 0.86, "RPBE": 0.79}, "vacancy's_formation_energy_with_no_guest_eV": {"PBEsol": 2.28, "RPBE": 1.37}, "log10_of_the_hop's_rate_per_s": {"100 °C": {"r²SCAN": 5.7, "PBEsol": 5.8, "RPBE": 5.9, "spread": 0.2}, "400 °C": {"r²SCAN": 9.2, "PBEsol": 9.2, "RPBE": 9.3, "spread": 0.1}}, "in_r²SCAN": {"with_no_vacancy": {"distance_from_the_site_Å": 0.1, "neighbours": {"N": {"count": 5, "shortest_Å": 2.1, "mean_Å": 2.26}, "W": {"count": 11, "shortest_Å": 2.83, "mean_Å": 3.09}}, "charge_e": 1.52, "volume_Å³": 12.2, "moment_μB": 0.0}, "at_the_start": {"neighbours": {"N": {"count": 5, "shortest_Å": 2.1, "mean_Å": 2.23}, "W": {"count": 10, "shortest_Å": 2.85, "mean_Å": 3.08}}, "charge_e": 1.67, "volume_Å³": 12.2, "moment_μB": 0.0}, "at_the_top": {"neighbours": {"N": {"count": 5, "shortest_Å": 1.86, "mean_Å": 2.18}, "W": {"count": 10, "shortest_Å": 2.87, "mean_Å": 3.19}}, "charge_e": 1.89, "volume_Å³": 11.7, "moment_μB": 0.0, "atoms_near": "N -0.94 -1.60 0.13; N 1.12 -0.13 -1.81; N 0.26 -0.48 2.10; N -1.36 0.99 -1.42; N 1.09 2.01 1.05; W 1.86 -1.61 1.48; W -2.72 1.12 0.04; W 2.76 -0.66 -0.95; W -1.55 0.40 2.67; W -0.18 0.39 -3.08; N -1.17 -1.40 -2.62; W -0.81 -2.55 1.77; W -0.66 2.81 1.71; N 2.17 -2.62 -0.26; W 2.55 2.20 -0.55; W 1.54 0.91 2.91; W -0.73 3.01 -1.60; N -1.78 3.03 0.14; N -3.19 0.19 1.63"}, "moving_most_across_the_top": "the guest", "at_the_end": {"neighbours": {"N": {"count": 5, "shortest_Å": 2.04, "mean_Å": 2.17}, "W": {"count": 9, "shortest_Å": 2.89, "mean_Å": 3.16}}, "charge_e": 1.92, "volume_Å³": 11.7, "moment_μB": 0.0}, "jump_Å": 2.7, "neighbours_left_behind": 9, "other_atoms_that_moved_over_1_Å": [], "band": [[0.0, 0.0], [0.0, -0.04], [0.1, 0.15], [0.5], [1.0, 0.32], [1.3, 0.2], [1.7, 0.16], [2.2, -0.34], [2.8, -1.47], [2.8, -1.31], [2.7, -1.33]], "band's_warnings": ["neb_end_point"], "moved_with_spin": false, "rise_in_the_cell's_pressure_from_start_to_top_GPa": -0.23, "estimated_change_at_a_relaxed_volume_eV": {"barrier": 0.0}}}, {"hop": 2, "cell": 1, "between_sites_of": "W", "barrier_eV": {"r²SCAN": 0.68, "PBEsol": 0.66, "RPBE": 0.67}, "end_over_start_eV": {"r²SCAN": -0.08, "PBEsol": -0.13, "RPBE": -0.05}, "substitution_energy_eV": {"r²SCAN": -1.72, "PBEsol": -1.6, "RPBE": -1.62}, "binding_to_the_vacancy_eV": {"r²SCAN": -0.06, "PBEsol": -0.14, "RPBE": -0.05}, "activation_over_the_host's_own_atom_eV": {"r²SCAN": -0.11, "PBEsol": 0.02, "RPBE": -0.02}, "barrier_of_the_host's_own_atom_eV": {"r²SCAN": 0.85, "PBEsol": 0.78, "RPBE": 0.73}, "vacancy's_formation_energy_with_no_guest_eV": {"r²SCAN": 1.59, "PBEsol": 1.97, "RPBE": 1.27}, "log10_of_the_hop's_rate_per_s": {"100 °C": {"r²SCAN": 3.7, "PBEsol": 4.0, "RPBE": 3.9, "spread": 0.3}, "400 °C": {"r²SCAN": 8.1, "PBEsol": 8.2, "RPBE": 8.1, "spread": 0.1}}, "in_r²SCAN": {"with_no_vacancy": {"distance_from_the_site_Å": 0.2, "neighbours": {"N": {"count": 4, "shortest_Å": 2.06, "mean_Å": 2.17}, "W": {"count": 11, "shortest_Å": 2.72, "mean_Å": 3.25}}, "charge_e": 1.64, "volume_Å³": 13.5, "moment_μB": 0.0}, "at_the_start": {"neighbours": {"N": {"count": 4, "shortest_Å": 1.95, "mean_Å": 2.12}, "W": {"count": 9, "shortest_Å": 2.82, "mean_Å": 3.26}}, "charge_e": 1.83, "volume_Å³": 13.5, "moment_μB": 0.0, "atoms_near": "N -1.29 -0.35 1.41; N -1.22 -0.60 -1.56; N 0.84 1.24 1.55; N 2.13 0.23 -0.90; W 1.78 2.19 -0.14; W -1.43 -2.33 1.21; W -0.63 -2.71 -1.40; N 0.88 -1.94 -2.33; W 3.19 -0.39 0.81; W -1.47 0.89 -2.86; W 2.54 -1.73 -1.31; W 1.46 -2.91 0.96; W 0.05 3.04 1.65; N 2.28 -1.53 2.28; W 1.70 0.26 3.15"}, "at_the_top": {"neighbours": {"N": {"count": 4, "shortest_Å": 1.89, "mean_Å": 2.14}, "W": {"count": 10, "shortest_Å": 2.85, "mean_Å": 3.33}}, "charge_e": 1.98, "volume_Å³": 13.0, "moment_μB": 0.0, "atoms_near": "N 0.32 -0.85 1.66; N 0.38 -1.21 -1.51; N -1.85 0.76 0.14; N -1.70 -2.06 0.07; W 0.07 0.43 -2.82; N 2.59 0.66 1.62; W 0.20 -2.85 1.32; W 0.73 2.97 -0.83; W -1.79 2.74 0.09; W -1.30 -2.06 -2.24; W -2.74 0.83 -1.71; W 1.65 2.42 1.73; N -0.14 3.23 1.19; N -1.88 0.78 2.81; W -0.64 -0.67 3.39; W 0.92 -3.23 -1.29"}, "moving_most_across_the_top": "the guest", "at_the_end": {"neighbours": {"N": {"count": 4, "shortest_Å": 1.92, "mean_Å": 2.01}, "W": {"count": 9, "shortest_Å": 2.95, "mean_Å": 3.19}}, "charge_e": 2.04, "volume_Å³": 12.0, "moment_μB": 0.0}, "jump_Å": 2.27, "neighbours_left_behind": 8, "other_atoms_that_moved_over_1_Å": [], "band": [[0.0, 0.0], [0.5, 0.2], [0.8, 0.4], [1.1, 0.39], [1.4, 0.58], [1.7, 0.65], [1.9, 0.62], [2.2, 0.25], [2.3, 0.03]], "moved_with_spin": false, "rise_in_the_cell's_pressure_from_start_to_top_GPa": 0.01, "estimated_change_at_a_relaxed_volume_eV": {"barrier": 0.0}}}, {"hop": 3, "cell": 2, "between_sites_of": "W", "barrier_eV": {"r²SCAN": 1.09, "PBEsol": 1.19, "RPBE": 1.15}, "end_over_start_eV": {"r²SCAN": -0.73, "PBEsol": -0.65, "RPBE": -0.58}, "substitution_energy_eV": {"r²SCAN": -1.6, "PBEsol": -1.46, "RPBE": -1.45}, "binding_to_the_vacancy_eV": {"r²SCAN": -0.46, "PBEsol": -0.44, "RPBE": -0.44}, "activation_over_the_host's_own_atom_eV": {"r²SCAN": -0.2, "PBEsol": -0.14, "RPBE": -0.11}, "barrier_of_the_host's_own_atom_eV": {"r²SCAN": 1.75, "PBEsol": 1.77, "RPBE": 1.7}, "vacancy's_formation_energy_with_no_guest_eV": {"r²SCAN": 1.21, "PBEsol": 1.61, "RPBE": 0.85}, "log10_of_the_hop's_rate_per_s": {"100 °C": {"r²SCAN": -1.8, "PBEsol": -3.2, "RPBE": -2.7, "spread": 1.4}, "400 °C": {"r²SCAN": 5.0, "PBEsol": 4.2, "RPBE": 4.5, "spread": 0.8}}, "in_r²SCAN": {"with_no_vacancy": {"distance_from_the_site_Å": 0.1, "neighbours": {"N": {"count": 5, "shortest_Å": 2.02, "mean_Å": 2.12}, "W": {"count": 9, "shortest_Å": 2.71, "mean_Å": 3.19}}, "charge_e": 1.91, "volume_Å³": 11.7, "moment_μB": 0.0}, "at_the_start": {"neighbours": {"N": {"count": 5, "shortest_Å": 1.82, "mean_Å": 2.08}, "W": {"count": 7, "shortest_Å": 2.71, "mean_Å": 3.26}}, "charge_e": 2.13, "volume_Å³": 11.7, "moment_μB": 0.0, "atoms_near": "N -1.72 -0.13 -0.58; N -0.22 1.03 1.78; N 1.02 1.41 -1.18; N 1.76 -1.10 -0.58; N 0.34 -1.78 1.38; W 0.52 2.62 0.44; W 2.24 -1.42 1.51; W 2.88 0.64 -0.81; N 2.42 0.53 1.97; W -3.00 -1.46 -0.05; N -2.60 -0.91 1.96; W -1.22 -2.34 2.13; W 1.55 -2.68 -1.81"}, "at_the_top": {"neighbours": {"N": {"count": 4, "shortest_Å": 1.81, "mean_Å": 2.15}, "W": {"count": 6, "shortest_Å": 2.94, "mean_Å": 3.27}}, "charge_e": 2.08, "volume_Å³": 13.5, "moment_μB": 0.0, "atoms_near": "N -1.80 0.00 0.21; N 1.12 1.57 -0.46; N 1.77 -1.04 0.37; N -0.18 1.17 2.43; W 0.55 2.59 1.28; N 0.37 -1.91 2.33; N -0.04 0.24 -3.03; W 2.95 0.74 0.06; W 1.56 -2.59 -0.93; N -2.39 -2.27 -0.79; W -3.01 -1.40 0.83; N 0.04 -3.48 -0.30; W 2.20 -1.33 2.38; W 0.72 -1.64 -3.09"}, "moving_most_across_the_top": "the guest", "at_the_end": {"neighbours": {"N": {"count": 4, "shortest_Å": 1.82, "mean_Å": 2.01}, "W": {"count": 8, "shortest_Å": 3.05, "mean_Å": 3.35}}, "charge_e": 2.16, "volume_Å³": 12.1, "moment_μB": 0.0}, "jump_Å": 2.31, "neighbours_left_behind": 8, "other_atoms_that_moved_over_1_Å": [], "band": [[0.0, 0.0], [0.1, -0.03], [0.4, 0.42], [0.9, 1.04], [1.5, 0.06], [1.7, -0.23], [1.7, -0.28], [1.9, -0.04], [2.2, -0.6], [2.3, -0.69]], "band's_warnings": ["neb_end_point"], "moved_with_spin": false, "rise_in_the_cell's_pressure_from_start_to_top_GPa": -0.64, "estimated_change_at_a_relaxed_volume_eV": {"barrier": 0.0}}}, {"hop": 4, "cell": 3, "between_sites_of": "W", "barrier_eV": {"r²SCAN": 1.14, "PBEsol": 1.34, "RPBE": 1.22}, "end_over_start_eV": {"r²SCAN": -0.57, "PBEsol": -0.78, "RPBE": -0.21}, "substitution_energy_eV": {"r²SCAN": -1.47, "PBEsol": -1.35, "RPBE": -1.4}, "binding_to_the_vacancy_eV": {"r²SCAN": -0.09, "PBEsol": -0.18, "RPBE": -0.15}, "activation_over_the_host's_own_atom_eV": {"r²SCAN": -0.17, "PBEsol": 0.15, "RPBE": -0.11}, "barrier_of_the_host's_own_atom_eV": {"r²SCAN": 1.4, "PBEsol": 1.37, "RPBE": 1.48}, "vacancy's_formation_energy_with_no_guest_eV": {"r²SCAN": 0.33, "PBEsol": 0.96, "RPBE": -0.12}, "log10_of_the_hop's_rate_per_s": {"100 °C": {"r²SCAN": -2.5, "PBEsol": -5.2, "RPBE": -3.6, "spread": 2.7}, "400 °C": {"r²SCAN": 4.6, "PBEsol": 3.1, "RPBE": 4.0, "spread": 1.5}}, "in_r²SCAN": {"with_no_vacancy": {"distance_from_the_site_Å": 0.0, "neighbours": {"N": {"count": 5, "shortest_Å": 2.07, "mean_Å": 2.16}, "W": {"count": 9, "shortest_Å": 2.63, "mean_Å": 3.15}}, "charge_e": 1.76, "volume_Å³": 11.6, "moment_μB": 0.0}, "at_the_start": {"neighbours": {"N": {"count": 5, "shortest_Å": 1.96, "mean_Å": 2.16}, "W": {"count": 7, "shortest_Å": 2.65, "mean_Å": 3.1}}, "charge_e": 1.92, "volume_Å³": 11.4, "moment_μB": 0.0, "atoms_near": "N 1.22 -1.52 -0.19; N -1.70 -0.93 0.58; N 0.56 0.31 2.02; N 0.34 1.58 -1.48; N -1.20 2.06 0.77; W 0.92 2.25 1.06; W -2.71 0.79 -0.10; W 0.50 -2.17 -2.01; W -2.10 -1.71 -1.32; W 1.40 0.58 -2.88; W 3.02 -1.09 -0.54"}, "at_the_top": {"neighbours": {"N": {"count": 3, "shortest_Å": 1.89, "mean_Å": 1.93}, "W": {"count": 8, "shortest_Å": 2.78, "mean_Å": 3.27}}, "charge_e": 1.98, "volume_Å³": 13.0, "moment_μB": 0.0, "atoms_near": "N 1.28 -1.06 -0.91; N 0.44 1.04 1.58; N -1.91 -0.40 -0.10; W 0.70 2.68 0.27; N 1.12 -1.38 2.27; N -1.38 2.70 0.22; N 0.23 2.33 -2.03; W 0.38 -1.54 -2.67; W -2.18 -1.09 -1.99; W -2.81 1.39 -0.63; W 2.26 0.28 2.36; W 3.06 -0.41 -1.17; N -1.68 -2.16 1.94; N -0.90 -2.81 -1.70; N 1.02 -3.35 0.45"}, "moving_most_across_the_top": "the guest", "at_the_end": {"neighbours": {"N": {"count": 7, "shortest_Å": 2.09, "mean_Å": 2.33}, "W": {"count": 9, "shortest_Å": 2.66, "mean_Å": 3.22}}, "charge_e": 1.98, "volume_Å³": 11.7, "moment_μB": 0.0}, "jump_Å": 2.05, "neighbours_left_behind": 5, "other_atoms_that_moved_over_1_Å": ["N 1.2", "W 1.0"], "band": [[0.0, 0.0], [0.3, 0.46], [0.9, 1.19], [1.5, 0.89], [1.9, 0.0], [2.0, -0.35], [2.0, -0.55], [2.1, -0.44], [2.1, -0.39], [2.0, -0.43], [2.0, -0.4]], "band's_warnings": ["neb_end_point"], "moved_with_spin": false, "rise_in_the_cell's_pressure_from_start_to_top_GPa": 0.68, "estimated_change_at_a_relaxed_volume_eV": {"barrier": -0.04}}}], "run_times": ["r²SCAN relaxations and elastic bands in our DFT code, for a hop into a vacancy, 4 runs (111 atoms): 33 to 55 s each on one H200.", "searches for lower electronic states, and single points in r²SCAN, PBEsol and RPBE, in our DFT code, 5 runs (111 to 112 atoms): 30 to 101 s each on one H200.", "a search for paths on the learned potential PET-MAD-S 1.6, 4 runs (111 atoms): 546 to 899 s each on 4 vCPUs (AMD EPYC).", "r²SCAN relaxations and elastic bands in our DFT code, for a hop into a vacancy, 4 runs (111 atoms): 296 to 942 s each on 16 vCPUs (AMD EPYC, Intel Xeon 6975P-C).", "searches for lower electronic states, and single points in r²SCAN, PBEsol and RPBE, in our DFT code, 8 runs (111 to 112 atoms): 659 to 3,281 s each on 16 vCPUs (AMD EPYC, AMD EPYC 9755, Intel Xeon, Intel Xeon 6975P-C).", "r²SCAN relaxations in our DFT code, of a guest on the host's site, 4 runs (112 atoms): 91 to 168 s each on 8 vCPUs (AMD EPYC).", "r²SCAN relaxation of an element's crystal in our DFT code, 2 runs (1 atoms): 9 s each on 8 vCPUs (AMD EPYC).", "PBEsol relaxation of an element's crystal in our DFT code, 2 runs (1 atoms): 7 s each on 8 vCPUs (AMD EPYC).", "RPBE relaxation of an element's crystal in our DFT code, 2 runs (1 atoms): 6 to 8 s each on 8 vCPUs (AMD EPYC).", "searches for lower electronic states, and single points in r²SCAN, PBEsol and RPBE, in our DFT code, 2 runs (112 atoms): 30 to 36 s each on one H100."]}